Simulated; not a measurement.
{"formula": "TiSnTe3", "space_group": "Pnma", "property": "relaxed structure and formation energy", "method": {"name": "r²SCAN+rVV10", "program": "dft", "known_error": "On crystals of molecules or chains in our tests, it missed measured formation enthalpies by 0.07 eV per atom and volumes by 3% on average. Its competing phases and elements may have used any of our builds. Put on one zero, their energies agreed within 0.13 meV per atom in nine of ten, but about one magnetic run in fifty ended in another state."}, "notes": ["A learned potential took the relaxation's first steps, and DFT finished it. No distortion of lower symmetry was looked for, except any that an order of spins or orbitals brings, so the crystal may be unstable against one.", "The values with spin–orbit coupling rest on a further run, with no atom moved. All the others leave it out.", "The hull is built from a list of measured and predicted phases of these elements, in the same method. Most of those were relaxed by a learned potential and then loosely by DFT, which in a few left the potential's cell as it was.", "In our tests the cohesive energies of 22 transition metals missed by 0.4 eV per atom on average, and a compound carries its elements' errors in proportion.", "A label such as Te1 counts that element's sites, in the structure's order.", "The formation energy is relative to ω-Ti (lower in r²SCAN+rVV10 than its usual form), grey Sn and trigonal Te.", "Our list of phases has no other structure of this formula, so none was compared.", "Its band edges weren't searched for again with spin–orbit coupling, so its gap with that may be too wide. Its two gaps alone don't show whether spin–orbit coupling has inverted the bands."], "caution": "Some of these results are doubtful; see the notes after them.", "values": {"formation_energy_eV_per_atom": -0.572, "energy_above_hull_meV_per_atom": 40, "cohesive_energy_eV_per_atom": 3.75, "band_gap_eV": 0.0, "states_at_fermi_level_per_eV_per_atom": 0.11, "unenhanced_sommerfeld_coefficient_mJ_per_K2_per_mol_of_atoms": 0.26, "density_g_per_cm3": 6.02, "volume_Å3_per_atom": 30.31, "magnetic_order": "none", "formation_energy_with_spin_orbit_eV_per_atom": -0.566, "band_gap_with_spin_orbit_eV": 0.06, "dimensions_of_bonding": 1, "is_polar": false, "nearest_neighbours_Å": {"Ti–Te": 2.74, "Sn–Te": 2.9}, "neighbours": {"Ti": "6 Te (1 at 2.74, 2 at 2.79 and 3 at 2.80 Å) [TiTe₆ octahedron, angles 84 to 95°]", "Sn": "4 Te (2 at 2.90, 1 at 2.97 and 1 at 3.51 Å) [SnTe₄, all to one side, with angles of 77, 87, 90 and 161°; 2 more Te at 3.72 Å]", "Te1": "3 Ti (1 at 2.74 and 2 at 2.79 Å) and 1 Sn at 3.51 Å", "Te2": "2 Ti at 2.80 Å and 1 Sn at 2.97 Å", "Te3": "1 Ti at 2.80 Å and 2 Sn at 2.90 Å"}, "shortest_distances_of_other_pairs_Å": {"Ti–Ti": 3.91, "Ti–Sn": 3.96, "Sn–Sn": 3.99}, "lowest_mixture_of_other_formulas": [{"formula": "TiTe2", "space_group": "P-3m1", "share_of_atoms": 0.6, "formation_energy_eV_per_atom": -0.83, "structure_is_from": "the Materials Project"}, {"formula": "SnTe", "space_group": "Fm-3m", "share_of_atoms": 0.4, "formation_energy_eV_per_atom": -0.283, "structure_is_from": "the Materials Project"}], "energy_above_that_mixture_meV_per_atom": 40}, "structure": {"cell": {"a": 9.984, "b": 3.991, "c": 15.214}, "sites": [["Ti", "4c", 0.1533, 0.25, 0.0461], ["Sn", "4c", 0.0512, 0.25, 0.6602], ["Te", "4c", 0.0163, 0.25, 0.8896], ["Te", "4c", 0.1749, 0.25, 0.4828], ["Te", "4c", 0.2567, 0.25, 0.2171]], "relaxed_in": "r²SCAN+rVV10", "before_relaxation": {"source": "a calculated one from the Alexandria database", "space_group": "Pnma", "cell": {"a": 10.115, "b": 4.011, "c": 15.336}, "sites": [["Ti", "4c", 0.1497, 0.25, 0.0428], ["Sn", "4c", 0.0527, 0.25, 0.6523], ["Te", "4c", 0.014, 0.25, 0.8876], ["Te", "4c", 0.1809, 0.25, 0.4773], ["Te", "4c", 0.2571, 0.25, 0.2121]]}}, "notes_on_the_results": {"notes": ["The states at the Fermi level are averaged over about 0.1 eV. Its bands overlap so little that this average may be what gives it most of them, so they and the Sommerfeld coefficient are only rough.", "Through its 6 Te, Ti shares edges with 4 Ti and 2 Sn, and corners with 3 Sn. Through its 4 Te, Sn shares edges with 2 Ti, and corners with 3 Ti and 2 Sn (Sn–Te–Sn 87°).", "The strongest bonds, judged by their lengths, form chains, and the shortest contact between those is Sn–Te at 3.51 Å.", "No lower state came from starting with parallel spins. The first, coarse run had moments, which died in the relaxation.", "It has no gap, as the valence and conduction bands overlap, by at least 0.03 eV.", "Its bands, in r²SCAN+rVV10, touch or overlap only slightly, and that functional can close a real gap."]}, "run_times": {"relaxation_and_ground_state": ["The learned potential PET-MAD, first guess at the structure, which DFT may not use (20 atoms): 13 s on 4 vCPUs (AMD EPYC).", "r²SCAN+rVV10 single point (20 atoms, 16 k-points, spin-polarised): 54 s on 4 vCPUs (Intel Xeon).", "r²SCAN+rVV10 single point, 3 runs (20 atoms, 60 k-points, light settings): from 10 s to 26 s (spin-polarised) on 16 vCPUs (Intel Xeon), summing to 60 s.", "r²SCAN+rVV10 relaxation, 3 runs (20 atoms): from 40 s (168 k-points, 4 steps) to 83 s (60 k-points, spin-polarised, 8 steps) on 16 vCPUs (Intel Xeon), summing to 3.3 min.", "r²SCAN+rVV10 single point with band energies, 3 runs (20 atoms, 72 k-points): from 17 s (bands at 10 k-points) to 53 s (bands at 108 k-points) on 16 vCPUs (Intel Xeon), summing to 89 s.", "r²SCAN+rVV10 single point with density of states (20 atoms, 32 k-points, 256-point k-mesh for the density of states): 46 s on 16 vCPUs (Intel Xeon).", "r²SCAN+rVV10+SOC single point with density of states (20 atoms, 32 k-points, 256-point k-mesh for the density of states): 20 min on 16 vCPUs (Intel Xeon).", "r²SCAN+rVV10+SOC single point with band energies (20 atoms, 32 k-points, bands at 13 k-points): 36 s on 16 vCPUs (Intel Xeon).", "Together these used 7.2 vCPU-hours."]}}